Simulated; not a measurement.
{"formula": "GdOCl", "space_group": "P4/nmm", "property": "surface energy and band edges", "of": {"face": "(0 0 1)", "termination": "Cl, with Gd at 1.35 Å beneath it as cut"}, "method": {"name": "r²SCAN on a slab, with HSE06 for the band edges that are marked so", "program": "dft", "known_error": "Magnets with a gap are untested, and on ten faces of other crystals ionisation energies were on average 0.8 eV too low in r²SCAN and 0.4 eV off in HSE06, and up to 1.7 and 1.1 too low."}, "notes": ["The slab was started in the crystal's magnetic order, and no other was tried at the face.", "The moments are sizes, for each element's outermost atoms, however deep those lie. Each is within a sphere whose radius is about 0.4 of its atom's shortest bond, so a change in that bond at the face changes the value by that alone.", "The cut breaks 12.9 Gd–Cl (3.11 Å) bonds per nm², for the two new faces together.", "The slab's atoms weren't shaken in DFT, so any distortion that orders the orbitals at the face may have been missed. In our tests with a U on six faces whose ions have a choice of orbitals, shaking lowered two surface energies, by 12 and 23%.", "The slab is bare and stoichiometric. A learned potential (PET-OMat, with Tb for Gd) chose its cut and starting positions, from which r²SCAN relaxed it, with its middle held. A reconstruction may have been missed.", "The remaining notes are on the crystal's structure and ground state.", "The gap in r²SCAN is typically 20 to 30% too narrow, by our tests.", "r²SCAN can choose the wrong magnetic order, or give one to a crystal that really has none."], "structure": {"origin_choice": 2, "cell": {"a": 3.935, "c": 6.759}, "sites": [["Gd", "2c", 0.25, 0.25, 0.1703], ["O", "2a", 0.75, 0.25, 0], ["Cl", "2c", 0.25, 0.25, 0.6303]], "relaxed_in": "r²SCAN", "starting_structure": "a calculated one from the Materials Project", "slab": {"atoms": 24, "thickness_A": 27.0, "surface_cell": {"a": 3.94, "b": 3.94, "gamma": 90.0}}}, "values": {"surface_energy_J_per_m2": 0.2, "ionisation_energy_eV": 7.64, "electron_affinity_eV": 3.21, "ionisation_energy_hse06_eV": 8.28, "electron_affinity_hse06_eV": 2.13, "gap_at_face_eV": 4.44, "tensile_surface_stress_averaged_over_directions_N_per_m": 1.8, "outer_atoms_move_out_from_slab_middle_A": {"Cl": 0.09}, "moment_within_spheres_of_topmost_atoms_μB": {"Gd": 6.86}, "their_moment_within_spheres_in_the_crystal_μB": {"Gd": 6.86}}, "ground_state": {"method": "r²SCAN", "program": "dft", "energy_above_hull_meV_per_atom": 0, "magnetic_order": "antiferromagnetic"}, "run_times": {"this_property": ["The learned potential PET-OMat, first guess at the structure, which DFT may not use (12 atoms): 12 s on 4 vCPUs (AMD EPYC).", "The learned potential PET-OMat, screening and relaxations of candidate slabs (at most 96 atoms, 12 faces): 3.5 min on 16 vCPUs (AMD EPYC).", "r²SCAN relaxation in a fixed cell (12 atoms, 25 k-points, spin-polarised, cell with vacuum, 4 steps): 24 s on 4 vCPUs (AMD EPYC).", "r²SCAN relaxation in a fixed cell (24 atoms, 25 k-points, spin-polarised, cell with vacuum, 2 steps): 14 s on 16 vCPUs (AMD EPYC).", "r²SCAN single point, 4 runs (spin-polarised): from 15 s (12 atoms, 72 k-points) to 41 s (24 atoms, 36 k-points, cell with vacuum) on 4 vCPUs, summing to 90 s.", "r²SCAN single point with band energies (24 atoms, 36 k-points, bands at 23 k-points, spin-polarised, cell with vacuum): 25 s on 16 vCPUs (AMD EPYC).", "r²SCAN single point with band energies (12 atoms, 36 k-points, bands at 1 k-point, spin-polarised): 12 s on 4 vCPUs (AMD EPYC).", "HSE06 single point with band energies (12 atoms, 36 k-points, bands at 2 k-points, spin-polarised): 23 s on 16 vCPUs (AMD EPYC).", "HSE06 single point (12 atoms, 16 k-points, spin-polarised, cell with vacuum): 35 s on 16 vCPUs (AMD EPYC).", "Together these used 92 vCPU-minutes."]}}